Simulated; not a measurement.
{"molecule": "GaH(OH2)", "what": "The cross section and rate for the ionisation of aquahydridogallium by electrons, with its polarisability, in the gas", "formula": "H3GaO", "ligands": {"OH2": "aqua"}, "about": "Each species is calculated as one molecule in vacuum, in its lowest form found. Molecules are chosen to fill series, and some have never been made.", "series": ["The ions of MH(OH2), in the gas", "The ions of Ga(OH2)X, in the gas", "The ions of GaHL (L neutral), in the gas", "The ions of GaHₙ(OH2), in the gas"], "method": {"structure": "The lowest form found of the neutral, a singlet, from starts that the learned potential OrbMol-v2 proposed. It was relaxed in ωB97X-D3(BJ), in PySCF.", "cross_section": "The binary-encounter-Bethe (BEB) model of Kim and Rudd (Phys. Rev. A 50, 3954), a formula with no fitted constant, on the binding and kinetic energies of Hartree–Fock orbitals from PySCF 2.15.1. Those are in def2-TZVP. The level with the largest share (99%) of the orbital that ωB97X-D3(BJ)'s ion lacks is moved to ωB97M-V's vertical ionisation energy, as is any that lies above that, and the others keep Hartree–Fock's energies, which are often too deep. The rates depend strongly on those levels, so they're rougher than the peak. It's the total over all the ions that a collision gives, but leaves out excitation followed by autoionisation. Orbitals of like energies are listed together. Atoms beyond Ne have that basis uncontracted, and SBKJC core potentials, after Huo and Kim (Chem. Phys. Lett. 319, 576). Ionisation from those cores is left out.", "on_G₀W₀'s_levels": "The same sum, on ωB97X-D3(BJ)'s orbitals in that basis, with their binding energies from PySCF's G₀W₀ (density-fitted, by analytic continuation), and with no level moved. Each estimates a band of the photoelectron spectrum, without spin–orbit coupling, though beyond about 20 eV a real band often breaks up into satellites. Levels that DFT puts deeper than 40 eV only keep DFT's energies, and are marked so. A level's make-up is Löwdin's, in the free atoms' orbitals.", "dipole_and_polarisability": "ωB97M-V without its VV10 term, in PySCF, with all electrons in x2c-TZVPPall and diffuse functions. The polarisability is the electronic part alone, from the dipole in small static fields."}, "checks_against_measurements": ["On 13 measured peak cross sections of main-group molecules (etchants, CO2 and halides of Si, Ga, Ge and Sn), BEB on Hartree–Fock's levels is off by a mean of 1.54 Å² (20.6%), and it misses the limits that were set beforehand (20% in values, 50% in their differences, and 85% of those with the right sign). Its mean signed error is -9.8%, and its largest is 3.71 Å². Its differences between related molecules are 38% off, and 10 of the 11 that are clearly not zero have the right sign. On those 13, BEB on G₀W₀'s levels is off by 22.7%, and misses the limits too. On 7 more (alcohols, oxides of nitrogen and C2H2), which are too few to judge, the two are off by 12.5% and 20.6%, or 16.1% and 19.5% with a rough value for SiMe4.", "The rates, and the cross sections away from the peak, aren't checked.", "On 240 measured photoelectron bands up to 20 eV, of 50 small closed-shell molecules with no metal (matched in order), G₀W₀ is off by a mean of 0.24 eV (1.6%) and at most 1.0 eV, which passes the limit of 3% that was set beforehand. On 58 measured first bands of closed shells, many with heavy atoms, G₀W₀ is off by a mean of 0.15 eV (1.3%) and at most 0.5 eV, which passes the limit of 3% that was set beforehand. Radicals' aren't checked.", "On 16 measured polarisabilities (of hydrides, halides, three metallocenes and OsO4), ωB97M-V is off by a mean of 0.31 Å³ (3.6%), which passes the limit of 6% that was set beforehand, as do its trends. It had no case like this one, so this counts as unchecked."], "vertical_ionisation_energy_eV": {"ωB97M-V": 7.7, "PBE0-D3(BJ)": 7.59, "r²SCAN-D4": 7.57, "B2GP-PLYP-D3(BJ)": 7.61, "CCSD(T)": 7.75}, "Hartree–Fock_orbitals_[binding_eV,kinetic_eV,electrons]": [[7.4, 17.6, 2, "moved to the ionisation energy"], [12.7, 24.4, 2], [15.5, 58.0, 2], [17.6, 54.2, 2], [21.0, 48.9, 2], [30.8, 352.6, 10], [38.1, 71.6, 2], [122.0, 166.7, 6], [178.1, 88.7, 2], [560.9, 794.4, 2]], "BEB_cross_section_Å²": {"8 eV": 0.101, "10 eV": 0.811, "12 eV": 1.43, "15 eV": 2.32, "20 eV": 3.61, "30 eV": 5.24, "50 eV": 6.41, "70 eV": 6.56, "100 eV": 6.29, "200 eV": 5.05, "500 eV": 3.14, "1000 eV": 1.99}, "its_peak": {"eV": 66, "Å²": 6.57}, "BEB_rate_coefficient_for_Maxwellian_electrons_m³_per_s": {"kT = 2 eV": {"value": 7.9e-16, "with_the_methods'_highest_and_lowest_ionisation_energies": [7.6e-16, 8.6e-16]}, "kT = 3 eV": {"value": 3.9e-15, "with_the_methods'_highest_and_lowest_ionisation_energies": [3.8e-15, 4.2e-15]}, "kT = 5 eV": {"value": 1.6e-14, "with_the_methods'_highest_and_lowest_ionisation_energies": [1.6e-14, 1.7e-14]}, "kT = 10 eV": {"value": 6.1e-14, "with_the_methods'_highest_and_lowest_ionisation_energies": [6e-14, 6.3e-14]}}, "on_G₀W₀'s_levels": {"G₀W₀_levels_[binding_eV,kinetic_eV,electrons,make-up]": [[7.6, 19.6, 2, "43% Ga 4p, 29% Ga 4s"], [12.1, 36.4, 2, "37% Ga 4s, 30% O 2p"], [14.0, 52.8, 2, "77% O 2p"], [16.1, 52.0, 2, "72% O 2p"], [20.0, 50.2, 2, "69% O 2p, 28% H 1s"], [25.4, 354.5, 10, "100% Ga 3d"], [33.5, 72.0, 2, "70% O 2s, 25% H 1s"], [104.1, 165.7, 6, "100% Ga 3p", "DFT's"], [155.0, 88.0, 2, "100% Ga 3s", "DFT's"], [524.2, 793.8, 2, "100% O 1s", "DFT's"]], "BEB_cross_section_Å²": {"8 eV": 0.132, "10 eV": 0.824, "12 eV": 1.42, "15 eV": 2.37, "20 eV": 3.74, "30 eV": 5.51, "50 eV": 6.84, "70 eV": 7.05, "100 eV": 6.8, "200 eV": 5.53, "500 eV": 3.48, "1000 eV": 2.21}, "its_peak": {"eV": 68, "Å²": 7.05}, "BEB_rate_coefficient_for_Maxwellian_electrons_m³_per_s": {"kT = 2 eV": 8.1e-16, "kT = 3 eV": 4e-15, "kT = 5 eV": 1.7e-14, "kT = 10 eV": 6.4e-14}, "agreement": "Its first level, at 7.61 eV, is 1% below ωB97M-V's vertical ionisation energy. Its peak is 7% above that on Hartree–Fock's levels, and its rate at kT = 3 eV is 3% above theirs."}, "in_ωB97M-V": {"dipole_moment_D": 3.19, "mean_polarisability_Å³": 7.79}, "atoms_in_ωB97X-D3(BJ)_Å": "Ga 0.000 0.000 0.000; H -1.674 -0.185 -0.126; O -0.599 -0.684 2.238; H -0.178 -0.368 3.042; H -1.549 -0.552 2.326", "run_times": ["ωB97X-D3(BJ) relaxations of a neutral species, with its vibrations, and its single points in four functionals and with spin–orbit coupling, and its ions at that structure, its Hartree–Fock orbitals and its dipole in small fields, in PySCF (5 atoms): 145 s on 4 vCPUs (AMD EPYC).", "ωB97X-D3(BJ) single points of a neutral and its cation, with the neutral's Hartree–Fock orbitals and G0W0 levels, in PySCF (5 atoms): 22 s on 4 vCPUs (AMD EPYC)."]}